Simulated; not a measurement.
{"series": "Cl crossing amorphous Ti–Si–N with 43 to 50% N", "what_changes": "the share of Si", "about": "These values are gathered from the members' own records, and the series may have further members that aren't given here. A pair of members is compared in the methods that have both. The methods disagree on it if two put it in opposite orders, each by more than any stated margin, and it's otherwise too close to tell if one is within that margin. Signs are counted likewise. A percentage is null where the mean size is within the margin. Agreement between methods doesn't show that they're right.", "quantities": [{"quantity": "the solution energy at a cell's lowest site, from the element's gas (or diamond, or α-boron), in eV", "methods_and_checks": ["Plane-wave PAW DFT in VASP 6.6.1, as means over periodic cells of 100 to 120 atoms that learned potentials quenched. The learned potential PET-MAD-S 1.6 mapped the guest's sites and hops. r²SCAN chose among them, and relaxed the lowest site and the highest saddle. PBEsol and RPBE are single points on those structures, scaled to their own volumes of the host, and may themselves prefer others. No value includes vibrations, and the search can miss a lower site or chain. Between the cells of one glass, the activation energy of diffusion has a standard deviation of about 15%. The solution energy's is 0.06 eV for H in alloys and 0.2 eV in nitrides and carbides (of a typical 0.4 eV), 0.2 to 0.3 eV for N, O and F (about 10%), 0.3 to 0.4 eV for B, C and Cl (35 to 50%), and 0.2, 0.45 and 0.7 eV for He, S and Ar (about 20%). Br's is 0.7 eV, as large as its typical value. A smaller difference between two hosts may be chance. This sort of case hasn't been checked against measurements. For H in metallic glasses, the same calculation mostly gave barriers that were too high, by 30 to 80%, and too low a D."], "members": [{"member": "amorphous TiN", "note": "Its record lists doubts.", "r²SCAN": -1.92, "PBEsol": -1.91, "RPBE": -1.23}, {"member": "amorphous Ti₄₂Si₈N₅₀", "note": "Its record lists doubts.", "PBEsol": -2.14}, {"member": "amorphous Ti₃₅Si₂₂N₄₃", "note": "Its record lists doubts."}]}, {"quantity": "the activation energy of permeation: the highest saddle on the lowest endless chain, from the element's gas (or diamond, or α-boron), in eV", "methods_and_checks": ["Plane-wave PAW DFT in VASP 6.6.1, as means over periodic cells of 100 to 120 atoms that learned potentials quenched. The learned potential PET-MAD-S 1.6 mapped the guest's sites and hops. r²SCAN chose among them, and relaxed the lowest site and the highest saddle. PBEsol and RPBE are single points on those structures, scaled to their own volumes of the host, and may themselves prefer others. No value includes vibrations, and the search can miss a lower site or chain. Between the cells of one glass, the activation energy of diffusion has a standard deviation of about 15%. The solution energy's is 0.06 eV for H in alloys and 0.2 eV in nitrides and carbides (of a typical 0.4 eV), 0.2 to 0.3 eV for N, O and F (about 10%), 0.3 to 0.4 eV for B, C and Cl (35 to 50%), and 0.2, 0.45 and 0.7 eV for He, S and Ar (about 20%). Br's is 0.7 eV, as large as its typical value. A smaller difference between two hosts may be chance. This sort of case hasn't been checked against measurements. For H in metallic glasses, the same calculation mostly gave barriers that were too high, by 30 to 80%, and too low a D."], "members": [{"member": "amorphous TiN", "note": "Its record lists doubts.", "r²SCAN": 2.19, "PBEsol": 2.15, "RPBE": 2.58}, {"member": "amorphous Ti₄₂Si₈N₅₀", "note": "Its record lists doubts.", "r²SCAN": 2.05, "PBEsol": 1.73, "RPBE": 2.25}, {"member": "amorphous Ti₃₅Si₂₂N₄₃", "note": "Its record lists doubts.", "r²SCAN": 2.27, "PBEsol": 1.88, "RPBE": 2.53}], "agreement": {"margin": 0.05, "all methods": {"on_each_member's_sign": {"agree": 3, "disagree": 0}, "on_each_pair's_order": {"agree": 2, "disagree": 1}}, "PBEsol against r²SCAN": {"on_each_member's_sign": {"agree": 3, "disagree": 0}, "on_each_pair's_order": {"agree": 2, "disagree": 1}, "mean_difference": -0.25, "mean_absolute_difference_as_percent_of_the_mean_size": 11.5, "mean_absolute_difference_in_changes_between_members_as_percent_of_their_mean_size": 159.1}, "RPBE against r²SCAN": {"on_each_member's_sign": {"agree": 3, "disagree": 0}, "on_each_pair's_order": {"agree": 2, "disagree": 0, "too_close_to_tell": 1}, "mean_difference": 0.283, "mean_absolute_difference_as_percent_of_the_mean_size": 13.1, "mean_absolute_difference_in_changes_between_members_as_percent_of_their_mean_size": 86.4}}}, {"quantity": "the activation energy of diffusion: the highest saddle on the lowest endless chain, over the lowest site, in eV", "methods_and_checks": ["Plane-wave PAW DFT in VASP 6.6.1, as means over periodic cells of 100 to 120 atoms that learned potentials quenched. The learned potential PET-MAD-S 1.6 mapped the guest's sites and hops. r²SCAN chose among them, and relaxed the lowest site and the highest saddle. PBEsol and RPBE are single points on those structures, scaled to their own volumes of the host, and may themselves prefer others. No value includes vibrations, and the search can miss a lower site or chain. Between the cells of one glass, the activation energy of diffusion has a standard deviation of about 15%. The solution energy's is 0.06 eV for H in alloys and 0.2 eV in nitrides and carbides (of a typical 0.4 eV), 0.2 to 0.3 eV for N, O and F (about 10%), 0.3 to 0.4 eV for B, C and Cl (35 to 50%), and 0.2, 0.45 and 0.7 eV for He, S and Ar (about 20%). Br's is 0.7 eV, as large as its typical value. A smaller difference between two hosts may be chance. This sort of case hasn't been checked against measurements. For H in metallic glasses, the same calculation mostly gave barriers that were too high, by 30 to 80%, and too low a D."], "members": [{"member": "amorphous TiN", "note": "Its record lists doubts.", "r²SCAN": 4.11, "PBEsol": 4.05, "RPBE": 3.81}, {"member": "amorphous Ti₄₂Si₈N₅₀", "note": "Its record lists doubts.", "r²SCAN": 4.09, "PBEsol": 3.87, "RPBE": 3.58}, {"member": "amorphous Ti₃₅Si₂₂N₄₃", "note": "Its record lists doubts.", "r²SCAN": 3.95, "PBEsol": 3.57, "RPBE": 3.64}], "agreement": {"margin": 0.05, "all methods": {"on_each_member's_sign": {"agree": 3, "disagree": 0}, "on_each_pair's_order": {"agree": 1, "disagree": 1, "too_close_to_tell": 1}}, "PBEsol against r²SCAN": {"on_each_member's_sign": {"agree": 3, "disagree": 0}, "on_each_pair's_order": {"agree": 2, "disagree": 0, "too_close_to_tell": 1}, "mean_difference": -0.22, "mean_absolute_difference_as_percent_of_the_mean_size": 5.4, "mean_absolute_difference_in_changes_between_members_as_percent_of_their_mean_size": 200.0}, "RPBE against r²SCAN": {"on_each_member's_sign": {"agree": 3, "disagree": 0}, "on_each_pair's_order": {"agree": 1, "disagree": 1, "too_close_to_tell": 1}, "mean_difference": -0.373, "mean_absolute_difference_as_percent_of_the_mean_size": 9.2, "mean_absolute_difference_in_changes_between_members_as_percent_of_their_mean_size": 131.2}}}]}